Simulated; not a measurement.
{"formula": "AgIO3", "space_group": "Pca2_1", "property": "cell", "units": {"volume": "Å³ per atom", "a": "Å", "b": "Å", "c": "Å"}, "notes": ["A calculated cell leaves out zero-point and thermal expansion, unless its method names them.", "The starting structure is a calculated one from the Materials Project, with 40 atoms in the primitive cell.", "A method without structure_from relaxed the crystal itself. Its time sums all of its runs on this crystal, with any search of magnetic orders. A method with structure_from starts from that ground state, whose runs its time leaves out, and so does one with relaxed_again_from, which then relaxes the crystal by its own method. Runs on elements and free atoms, which many crystals share, are mostly left out too. Machines differ, so like runs' times can differ severalfold. K-points are counted before symmetry."], "calculated": {"the local density approximation": [{"method": "LDA", "program": "our DFT code", "values": {"volume": 14.04}, "vCPU_hours": 1.3, "longest_run": "Our DFT code, LDA single point (40 atoms, 18 k-points, spin-polarised): 74 s on 4 vCPUs (AMD EPYC)"}], "GGAs": [{"method": "AM05", "program": "VASP 6.6.1", "values": {"volume": 15.62}}, {"method": "BLYP", "program": "our DFT code", "values": {"volume": 18.62}, "vCPU_hours": 1.5, "longest_run": "Our DFT code, BLYP relaxation (40 atoms, 18 k-points, 11 steps): 2.7 min on 16 vCPUs (Intel Xeon)"}, {"method": "PBE", "program": "VASP 6.6.1", "values": {"volume": 16.83, "a": 15.142, "b": 7.673, "c": 5.793}, "notes_on_the_results": {"notes": ["Its relaxed structure has space group Pbca, to within 0.1 Å."]}}, {"method": "PBE", "program": "our DFT code", "values": {"volume": 16.81}, "vCPU_hours": 1.2, "longest_run": "Our DFT code, PBE single point (40 atoms, 18 k-points, spin-polarised): 78 s on 4 vCPUs (AMD EPYC)"}, {"method": "PBEsol", "program": "our DFT code", "values": {"volume": 14.98}, "vCPU_hours": 1.2, "longest_run": "Our DFT code, PBEsol relaxation (40 atoms, 12 k-points, 11 steps): 80 s on 4 vCPUs (AMD EPYC)"}, {"method": "PBEsol", "program": "VASP 6.6.1", "values": {"volume": 14.98}}, {"method": "revPBE", "program": "our DFT code", "values": {"volume": 19.3}, "vCPU_hours": 1.8, "longest_run": "Our DFT code, revPBE relaxation (40 atoms, 18 k-points, 12 steps): 3.0 min on 16 vCPUs (Intel Xeon)"}, {"method": "RPBE", "program": "our DFT code", "caution": "Some of these results are doubtful; see the notes after them.", "values": {"volume": 20.52}, "vCPU_hours": 1.1, "longest_run": "Our DFT code, RPBE single point (40 atoms, 18 k-points, spin-polarised): 81 s on 4 vCPUs (AMD EPYC)", "notes_on_the_results": {"notes": ["Its layers, chains or molecules are all but unbound in this functional, so its volume probably depends on where the relaxation stopped."]}}], "GGAs with dispersion forces": [{"method": "BEEF-vdW", "program": "VASP 6.6.1", "caution": "Some of these results are doubtful; see the notes after them.", "values": {"volume": 17.53, "a": 15.577, "b": 7.44, "c": 6.05}, "notes_on_the_results": {"notes": ["Its relaxation moved far from the starting structure, so its bonding may differ from the real crystal's."]}}, {"method": "optB86b-vdW", "program": "VASP 6.6.1", "values": {"volume": 15.25}}, {"method": "optB88-vdW", "program": "VASP 6.6.1", "values": {"volume": 15.58}}, {"method": "PBE+D3", "program": "our DFT code", "values": {"volume": 15.52}, "vCPU_hours": 1.2, "longest_run": "Our DFT code, PBE+D3 single point (40 atoms, 18 k-points, spin-polarised): 75 s on 4 vCPUs (AMD EPYC)"}, {"method": "rev-vdW-DF2", "program": "VASP 6.6.1", "values": {"volume": 15.37}}, {"method": "revPBE+D3", "program": "our DFT code", "values": {"volume": 15.55}, "vCPU_hours": 1.2, "longest_run": "Our DFT code, revPBE+D3 single point (40 atoms, 18 k-points, spin-polarised): 74 s on 4 vCPUs (AMD EPYC)"}, {"method": "rVV10", "program": "VASP 6.6.1", "values": {"volume": 15.81}}, {"method": "vdW-DF-cx", "program": "VASP 6.6.1", "values": {"volume": 14.96}}, {"method": "vdW-DF2", "program": "VASP 6.6.1", "values": {"volume": 17.46}}, {"method": "vdW-DF3-opt2", "program": "VASP 6.6.1", "values": {"volume": 15.17}}], "meta-GGAs": [{"method": "LAK", "program": "VASP 6.6.1", "values": {"volume": 16.58, "a": 15.285, "b": 7.658, "c": 5.667}}, {"method": "MS2", "program": "VASP 6.6.1", "values": {"volume": 15.44}}, {"method": "revTPSS", "program": "VASP 6.6.1", "caution": "Some of these results are doubtful; see the notes after them.", "values": {"volume": 15.66, "a": 15.356, "b": 7.165, "c": 5.694}, "notes_on_the_results": {"notes": ["Its relaxation moved far from the starting structure, so its bonding may differ from the real crystal's."]}}, {"method": "r²SCAN", "program": "our DFT code", "values": {"volume": 15.67}, "vCPU_hours": 0.98, "longest_run": "Our DFT code, r²SCAN single point (40 atoms, 12 k-points): 49 s on 4 vCPUs (Intel Xeon)"}, {"method": "r²SCAN", "program": "VASP 6.6.1", "values": {"volume": 15.63}}, {"method": "r²SCAN+D3", "program": "our DFT code", "values": {"volume": 15.2}, "vCPU_hours": 1.6, "longest_run": "Our DFT code, r²SCAN+D3 relaxation (40 atoms, 18 k-points, 10 steps): 70 s on 16 vCPUs (Intel Xeon)"}, {"method": "r²SCAN+D4", "program": "our DFT code", "values": {"volume": 15.24}, "vCPU_hours": 1.4, "longest_run": "Our DFT code, r²SCAN+D4 relaxation (40 atoms, 12 k-points, 10 steps): 52 s on 16 vCPUs (Intel Xeon)"}, {"method": "r²SCAN+rVV10", "program": "our DFT code", "values": {"volume": 15.04}, "vCPU_hours": 1.1, "longest_run": "Our DFT code, r²SCAN+rVV10 single point (40 atoms, 12 k-points): 48 s on 4 vCPUs (Intel Xeon)"}, {"method": "SCAN", "program": "VASP 6.6.1", "values": {"volume": 15.42, "a": 15.088, "b": 7.479, "c": 5.466}, "notes_on_the_results": {"notes": ["Its relaxed structure has space group Pbca, to within 0.1 Å."]}}], "hybrid functionals": [{"method": "B3LYP", "program": "our DFT code", "values": {"volume": 17.77}, "vCPU_hours": 3.6, "longest_run": "Our DFT code, B3LYP relaxation (40 atoms, 8 k-points, 8 steps): 3.1 min on 16 vCPUs (AMD EPYC)"}, {"method": "HSE06", "program": "our DFT code", "values": {"volume": 16.52}, "vCPU_hours": 3.5, "longest_run": "Our DFT code, HSE06 single point with band energies (40 atoms, 18 k-points, bands at 1 k-point): 2.7 min on 32 vCPUs (Intel Xeon)"}, {"method": "HSE06", "program": "VASP 6.6.1", "values": {"volume": 16.33}}, {"method": "HSE06+D3", "program": "our DFT code", "values": {"volume": 15.12}, "vCPU_hours": 2.4, "longest_run": "Our DFT code, HSE06+D3 relaxation (40 atoms, 8 k-points, 7 steps): 2.4 min on 16 vCPUs (AMD EPYC)"}, {"method": "HSEsol", "program": "our DFT code", "values": {"volume": 15.11}, "vCPU_hours": 8.2, "longest_run": "Our DFT code, HSEsol relaxation (40 atoms, 8 k-points, 7 steps): 15 min on 16 vCPUs (AMD EPYC)"}, {"method": "PBE0", "program": "our DFT code", "values": {"volume": 16.43}, "vCPU_hours": 3.2, "longest_run": "Our DFT code, PBE0 relaxation (40 atoms, 8 k-points, 8 steps): 3.7 min on 16 vCPUs (AMD EPYC)"}, {"method": "r²SCAN0", "program": "our DFT code", "values": {"volume": 15.66}, "vCPU_hours": 2.7, "longest_run": "Our DFT code, r²SCAN0 relaxation (40 atoms, 8 k-points, 7 steps): 3.0 min on 16 vCPUs (AMD EPYC)"}, {"method": "r²SCANh", "program": "our DFT code", "values": {"volume": 15.66}, "vCPU_hours": 2.5, "longest_run": "Our DFT code, r²SCANh relaxation (40 atoms, 8 k-points, 6 steps): 3.0 min on 16 vCPUs (AMD EPYC)"}]}, "without_a_value": [{"methods": ["r²SCAN in ABINIT"]}, {"methods": ["r²SCAN-L in VASP"], "why": "Our set-up doesn't run it."}, {"methods": ["OFR2 in VASP"], "why": "Our set-up doesn't run it."}], "notes_on_the_results": {"notes_on_several_methods": [{"methods": ["LDA", "AM05", "BLYP", "PBE in our DFT code", "PBEsol", "revPBE", "RPBE", "optB86b-vdW", "optB88-vdW", "PBE+D3", "rev-vdW-DF2", "revPBE+D3", "rVV10", "vdW-DF-cx", "vdW-DF2", "vdW-DF3-opt2", "MS2", "r²SCAN", "r²SCAN+D3", "r²SCAN+D4", "r²SCAN+rVV10", "B3LYP", "HSE06", "HSE06+D3", "HSEsol", "PBE0", "r²SCAN0", "r²SCANh"], "note": "Its relaxed structure has space group Pbca."}]}}